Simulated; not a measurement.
{"formula": "Fe3Si", "space_group": "R-3m", "property": "the elastic constants, and the bulk, shear and Young's moduli, in HSE06+D3", "method": {"name": "small strains in HSE06, starting from the crystal as relaxed in HSE06+D3", "program": "dft", "run_in": "HSE06+D3", "by_quantity": ["elastic constant C₁₁, elastic constant C₁₂, elastic constant C₁₃, elastic constant C₃₃, elastic constant C₄₄, elastic constant C₆₆: HSE06+D3; in the listed cell's axes, as a mean over any domains of the calculated R-3m structure"], "in_general": "The crystal is relaxed in HSE06, with D3 dispersion if its ground state is in HSE06+D3 or has layers, chains or molecules, and strained slightly along each independent direction, in its magnetic order. Each cell's atoms are relaxed on a coarse k-mesh, and r²SCAN's change of stress on a fine one corrects for that, except in magnetic, correlated or nearly gapless insulators. The moduli are Hill's means at 0 K. The DFT code relaxes the crystal and each strained cell's atoms, and gives the stresses. Our own scripts combine them and fit the constants."}, "caution": "Some of these results are doubtful; see the notes after them.", "values": {"bulk_modulus_in_HSE06+D3_in_GPa": 139, "shear_modulus_in_HSE06+D3_in_GPa": 90, "Young's_modulus_in_HSE06+D3_in_GPa": 223}, "structure": {"cell": {"a": 3.959, "c": 10.265}, "sites": [["Fe", "3a", 0, 0, 0], ["Fe", "6c", 0, 0, 0.2501], ["Si", "3b", 0, 0, 0.5]], "relaxed_in": "HSE06+D3", "starting_structure": "a measured one from the Crystallography Open Database"}, "notes_on_the_results": {"notes": ["The DFT code strained the relaxed crystal in HSE06+D3. Its largest moment is 2.95 μB. Its stresses are corrected for a coarse k-mesh by runs of r²SCAN+rVV10. r²SCAN has next to no gap there, so that correction is rough. HSE06 is poor for d metals. In a magnetic alloy or element, HSE06+D3 has several states of the d orbitals, and one of lower symmetry may lie below this one. In our tests in HSE06 one did in four of eight such metals, by 0.04 to 0.21 eV per atom.", "Elastic constants in GPa (atoms relaxed under strains of about 2%, x along a and y in the plane of a and b): C₁₁ = 348, C₁₂ = 94.8, C₁₃ = 27.4, C₃₃ = 276, C₄₄ = 72.1, C₁₄ = 53.2.", "A polycrystal, by Hill's mean: bulk modulus 139 GPa, shear modulus 90.3 GPa, Young's modulus 223 GPa, Poisson's ratio 0.23. The crystal is so anisotropic that the mean is only a rough guide, since Reuss's and Voigt's bounds put the shear modulus between 71.4 and 109 GPa.", "With 196 k-points on the coarse mesh in place of 108, the bulk and shear moduli are 140 and 90.4 GPa, and single strains' stiffnesses move by up to 2%.", "Held at the hybrid's lattice and not its own, and with its atoms relaxed, r²SCAN+rVV10 gives a bulk modulus of 112 GPa and a shear modulus of 76.8 GPa."], "on_the_method": {"caveats": ["The DFT code strained the relaxed crystal in HSE06+D3. Its largest moment is 2.95 μB. Its stresses are corrected for a coarse k-mesh by runs of r²SCAN+rVV10.", "With 196 k-points on the coarse mesh in place of 108, the bulk and shear moduli are 140 and 90.4 GPa, and single strains' stiffnesses move by up to 2%.", "r²SCAN has next to no gap there, so that correction is rough. HSE06 is poor for d metals. In a magnetic alloy or element, HSE06+D3 has several states of the d orbitals, and one of lower symmetry may lie below this one. In our tests in HSE06 one did in four of eight such metals, by 0.04 to 0.21 eV per atom."]}}, "run_times": {"this_calculation": ["r²SCAN+rVV10 relaxation in a fixed cell for the elastic constants, 5 runs (8 atoms, 17×17×17 k-mesh, spin-polarised, 3 steps): 1.8 to 13 min each on 16 vCPUs, summing to 33 min.", "HSE06+D3 relaxation in a fixed cell for the elastic constants, 5 runs (8 atoms, 108 k-points, spin-polarised): from 2.5 min (3 steps) to 15 min (4 steps) on 16 vCPUs, summing to 31 min.", "r²SCAN+rVV10 single point for the elastic constants, 9 runs (8 atoms, spin-polarised): from 16 s (108 k-points) to 36 s (196 k-points) on 4 vCPUs, summing to 3.4 min.", "r²SCAN+rVV10 single point for the elastic constants, 5 runs (8 atoms, 17×17×17 k-mesh, spin-polarised): 31 s to 2.2 min each on 16 vCPUs, summing to 6.8 min.", "HSE06+D3 single point for the elastic constants, 4 runs (8 atoms, 196 k-points, spin-polarised): 2.7 to 12 min each on 16 vCPUs, summing to 21 min.", "Together these used 25 vCPU-hours."]}}